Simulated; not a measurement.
{"formula": "Bi3Sb", "space_group": "R3m", "property": "electric field gradients and quadrupole couplings", "method": {"name": "r²SCAN+rVV10", "program": "dft", "known_error": "These runs use's own PAW data, which differ from the ground state's."}, "notes": ["Spin–orbit coupling is left out, which can move the gradients at and beside Bi and Sb. In our tests it moved some heavy elements' by next to nothing, and Bi's in Bi₂Se₃ by over half."], "caution": "Some of these results are doubtful; see the notes after them.", "structure": {"cell": {"a": 4.476, "c": 23.738}, "sites": [["Bi", "3a", 0, 0, 0], ["Bi", "3a", 0, 0, 0.2307], ["Bi", "3a", 0, 0, 0.4951], ["Sb", "3a", 0, 0, 0.7316]], "relaxed_in": "r²SCAN+rVV10", "starting_structure": "a calculated one from the Materials Project"}, "values": {"sites": {"Bi1": {"Vzz_1e21_V_per_m2": -8.64, "asymmetry": 0.0, "Vzz_axis": "along c", "isotope": "209Bi", "quadrupole_coupling_size_MHz": 88.2, "highest_NQR_line_MHz": 14.7}, "Bi2": {"Vzz_1e21_V_per_m2": -5.58, "asymmetry": 0.0, "Vzz_axis": "along c", "isotope": "209Bi", "quadrupole_coupling_size_MHz": 57.0, "highest_NQR_line_MHz": 9.49}, "Bi3": {"Vzz_1e21_V_per_m2": -2.2, "asymmetry": 0.0, "Vzz_axis": "along c", "isotope": "209Bi", "quadrupole_coupling_size_MHz": 22.5, "highest_NQR_line_MHz": 3.75}, "Sb": {"Vzz_1e21_V_per_m2": -6.2, "asymmetry": 0.0, "isotope": "121Sb", "quadrupole_coupling_size_MHz": 81.4, "highest_NQR_line_MHz": 24.4}}}, "ground_state": {"method": "r²SCAN+rVV10", "program": "dft", "energy_above_hull_meV_per_atom": null, "magnetic_order": "none"}, "notes_on_the_results": {"notes": ["The gradients are for atoms at rest. Vzz is the tensor's principal value of largest size. A coupling is the size of eQVzz/h, for the isotope's tabulated quadrupole moment Q (Stone, IAEA, INDC(NDS)-0833, 2021, and for Bi arXiv:2503.19488). A site's number counts its element's sites in the structure's order.", "At Bi3, a coarser mesh of k-points changes the gradient by 5%.", "By Löwdin's projections in the DFT code, Bi1's p orbital along the axis of Vzz holds 1.05 electrons, and the two across it 0.99 each on average; Bi2's p orbital along the axis of Vzz holds 1.10 electrons, and the two across it 1.04 each on average; Bi3's p orbital along the axis of Vzz holds 1.04 electrons, and the two across it 1.00 each on average. These counts move charge from anions to cations, so they compare only between sites with like neighbours, and to about 0.03 electron. In our tests an imbalance of under 0.2 electron followed the gradient poorly.", "At Sb, a coarser mesh of k-points may change the gradient by up to a quarter, or by 0.04 × 10²¹ V/m² where it is small.", "The remaining notes are on the crystal's structure and ground state.", "The ground state's bands, in r²SCAN+rVV10, touch or overlap only slightly, and that functional can close a real gap."]}, "run_times": {"this_property": ["r²SCAN+rVV10 single point with electric field gradients (4 atoms, 8,000 k-points): 3.1 min on 4 vCPUs (Intel Xeon).", "r²SCAN+rVV10 single point with electric field gradients on a coarser k-mesh as a check (4 atoms, 2,916 k-points): 42 s on 4 vCPUs (Intel Xeon).", "r²SCAN+rVV10 single point (4 atoms, 338 k-points): 13 s on 4 vCPUs (AMD EPYC).", "Together these used 16 vCPU-minutes."]}}